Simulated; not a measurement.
{"formula": "C20H11NO2", "space_group": "C2/c", "property": "relaxed structure and formation energy", "method": {"name": "r²SCAN+rVV10", "program": "dft", "known_error": "On molecular and organic crystals with hydrogen in our tests, none with a Hubbard U, it put 14 formation energies 0.1 eV per atom below their measured enthalpies, and made volumes 5% too small, on average. Its competing phases and elements may have used any of our builds. Put on one zero, their energies agreed within 0.13 meV per atom in nine of ten, but about one magnetic run in fifty ended in another state."}, "notes": ["The hull is built from a list of measured and predicted phases of these elements, in the same method. Most of those were relaxed by a learned potential and then loosely by DFT, which in a few left the potential's cell as it was.", "The formation energy leaves out zero-point energy, which matters with so much hydrogen.", "The cohesive energy is relative to free atoms, and not to free molecules.", "An organic compound can lie far above the hull and still keep, since its bonds change only over high barriers.", "The groups are judged by their atoms' distances, and leave out bonds to metals.", "A label such as C1 counts that element's sites, in the structure's order.", "The formation energy is relative to graphite, H₂ molecules, O₂ molecules and N₂ molecules.", "Our list of phases has no other structure of this formula, so none was compared.", "In a crystal of molecules, the gap in r²SCAN+rVV10 was typically 35 to 45% narrower than by G₀W₀ in our tests."], "values": {"formation_energy_eV_per_atom": -0.069, "energy_above_hull_meV_per_atom": 202, "cohesive_energy_eV_per_atom": 5.67, "band_gap_eV": 2.05, "gap_is_direct": false, "least_direct_gap_eV": 2.14, "density_g_per_cm3": 1.57, "volume_Å3_per_atom": 9.23, "magnetic_order": "none", "covalent_groups_of_non_metals_per_formula_unit": {"C20H11NO2": 1}, "dimensions_of_bonding": 0, "is_polar": false, "nearest_neighbours_Å": {"C–H": 1.08, "C–O": 1.23, "C–C": 1.38, "C–N": 1.39}, "neighbours": {"C1, C3, C5, C7, C8 and C10": "1 H at 1.08 to 1.09 Å and 2 C at 1.38 to 1.40 Å (C–C–C 119 to 121°)", "C2 and C4": "1 N at 1.39 to 1.41 Å and 2 C at 1.40 to 1.41 Å", "C6 and C9": "3 C at 1.39 to 1.46 Å", "C11": "1 O at 1.23 Å and 2 C at 1.46 Å", "H1, H2, H3, H4, H5 and H6": "1 C at 1.08 to 1.09 Å", "O": "1 C at 1.23 Å", "N": "3 C (1 at 1.39 and 2 at 1.41 Å)"}, "lowest_mixture_of_other_formulas": [{"formula": "C", "share_of_atoms": 0.559}, {"formula": "NH3·H2O", "space_group": "Pbca", "share_of_atoms": 0.206, "formation_energy_eV_per_atom": -0.675}, {"formula": "CH4", "space_group": "I-43m", "share_of_atoms": 0.147, "formation_energy_eV_per_atom": -0.258, "structure_is_from": "the Materials Project"}, {"formula": "H2O", "space_group": "R-3", "share_of_atoms": 0.088, "formation_energy_eV_per_atom": -1.067, "structure_is_from": "the Materials Project"}], "energy_above_that_mixture_meV_per_atom": 202}, "structure": {"cell": {"a": 9.021, "b": 13.331, "c": 10.435, "beta": 90.28}, "sites": [["C", "4e", 0, 0.1322, 0.25], ["C", "4e", 0, 0.3432, 0.25], ["C", "8f", 0.0599, 0.4057, 0.8811], ["C", "8f", 0.0932, 0.4976, 0.3372], ["C", "8f", 0.1201, 0.185, 0.2984], ["C", "8f", 0.1212, 0.2895, 0.3014], ["C", "8f", 0.1505, 0.3597, 0.9708], ["C", "8f", 0.1919, 0.0034, 0.5219], ["C", "8f", 0.2174, 0.4477, 0.3886], ["C", "8f", 0.2234, 0.0924, 0.9805], ["C", "8f", 0.247, 0.3421, 0.3593], ["H", "4e", 0, 0.0509, 0.25], ["H", "8f", 0.0375, 0.3657, 0.6513], ["H", "8f", 0.0978, 0.0451, 0.4856], ["H", "8f", 0.1194, 0.2857, 1.0041], ["H", "8f", 0.1515, 0.1294, 0.9115], ["H", "8f", 0.2162, 0.1468, 0.337], ["O", "8f", 0.1359, 0.2, 0.612], ["N", "4e", 0, 0.4471, 0.25]], "relaxed_in": "r²SCAN+rVV10", "before_relaxation": {"source": "a measured one from the Crystallography Open Database", "space_group": "C2/c", "cell": {"a": 9.232, "b": 13.508, "c": 10.765, "beta": 91.34}, "sites": [["C", "4e", 0, 0.1364, 0.25], ["C", "4e", 0, 0.344, 0.25], ["C", "8f", 0.0584, 0.4077, 0.8799], ["C", "8f", 0.092, 0.4973, 0.3364], ["C", "8f", 0.1176, 0.188, 0.2974], ["C", "8f", 0.1192, 0.2913, 0.3002], ["C", "8f", 0.1474, 0.3625, 0.9673], ["C", "8f", 0.1967, 0.0029, 0.526], ["C", "8f", 0.2142, 0.4486, 0.3861], ["C", "8f", 0.2287, 0.0907, 0.9856], ["C", "8f", 0.2433, 0.3442, 0.3564], ["H", "4e", 0, 0.0675, 0.25], ["H", "8f", 0.024, 0.3752, 0.6504], ["H", "8f", 0.1144, 0.0347, 0.4946], ["H", "8f", 0.1242, 0.2994, 0.9954], ["H", "8f", 0.1685, 0.1224, 0.9276], ["H", "8f", 0.1977, 0.1533, 0.3281], ["O", "8f", 0.1413, 0.1965, 0.6173], ["N", "4e", 0, 0.4474, 0.25]]}}, "measured": ["Measured at an unlisted temperature: a = 9.232 Å, b = 13.508 Å, c = 10.765 Å and β = 91.34° (Chemistry of Materials, 2002; COD 4000132). The relaxed volume is 6.5% smaller. In the measured cell, the relaxed fractional coordinates put every atom but H within 0.09 Å of its measured place, and every H within 0.25 Å. A measured place of H is often rough, above all where it was found with X-rays, which hardly see H and put it too near the atom that it is bonded to."], "notes_on_the_results": {"notes": ["DFT reaches this structure both by itself and after a learned potential has taken the relaxation's first steps. No distortion of lower symmetry was looked for, except any that an order of spins or orbitals brings, so the crystal may be unstable against one.", "Its volume ends 6% smaller than in the measured structure from which it began. The calculation leaves out thermal and zero-point expansion.", "The strongest bonds, judged by their lengths, form separate C₂₀H₁₁O₂N groups, and the shortest contact between those is H–H at 2.16 Å. Between atoms other than H it is C–C at 3.23 Å.", "No moments survive from a start with parallel spins.", "The band gap is indirect, from Γ to a point near k = (0.67, 0, 0.42). The least direct gap lies at Γ. Here k is in the reciprocal axes of the conventional cell."]}, "run_times": {"relaxation_and_ground_state": ["The learned potential PET-MAD, first guess at the structure, which DFT may not use (68 atoms): 38 s on 4 vCPUs (Intel Xeon).", "r²SCAN+rVV10 single point, 2 runs (68 atoms, 18 k-points, spin-polarised): 10 to 24 s each on 16 vCPUs.", "r²SCAN+rVV10 relaxation, 5 runs (68 atoms): from 19 s (18 k-points, 2 steps) to 39 s (18 k-points, 11 steps) on 16 vCPUs (Intel Xeon), summing to 2.2 min.", "r²SCAN+rVV10 single point with band energies, 3 runs (68 atoms, 18 k-points): from 17 s (bands at 25 k-points) to 21 s (bands at 52 k-points) on 16 vCPUs (Intel Xeon), summing to 56 s.", "Together these used 61 vCPU-minutes."]}}